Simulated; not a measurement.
{"material": "Hf0.5Zr0.5O2 with Ce on 6.25% of the cation sites, as a (111) film at +1% biaxial strain", "series": ["Hf0.5Zr0.5O2 with 2 X on cation sites, in a cell of 32 formula units, as a (111) film at +1% strain: the element X changes", "Hf0.5Zr0.5O2 with 2 Ce on cation sites, in a cell of 32 formula units, as a (111) film: the strain changes", "Fluorite oxides with 2 Ce on cation sites, in a cell of 32 formula units, as a (111) film at +1% strain: the host changes"], "method": "Plane-wave PAW DFT in our DFT code, with static nuclei, in a neutral periodic cell of 32 formula units, Hf15Zr15Ce2O64. Structures were searched with the learned potential PET-MAD, which also proposed the steps, and relaxed on r²SCAN+rVV10's forces at the k-point (¼, ¼, ¼). Values in r²SCAN, PBEsol and LDA are each relaxed again in that functional, on its own lattice, and HSE06's are single points on the r²SCAN+rVV10 structures. Energies, gaps and charges are taken on four k-points that include Γ, after a search for lower electronic states, which also tries spin in the main method, and in the others if the gap is narrow. A gap is between the last filled and the first empty level there, a defect's included. The smooth cutoff is centred at 570 eV, or 510 eV in HSE06. The film is a bulk cell with no surfaces, whose plane is held at this strain from the same composition's stress-free polar phase (positive is tensile). It can stretch and shear out of that plane. The polar phase's long axis is a, its polar and spacer layers alternate along b, and its polar axis is c. Space groups are those of the pure oxides. The starting state was tested for a plateau by relaxing its atoms further, towards 0.001 eV/Å, and then its cell if they moved, and any fall of over 0.5 meV per formula unit was kept. The reversed states and any minimum on a route weren't tested so. The cations are in one fixed quasi-random arrangement. Coordinations are Hoppe's effective ones, with their weighted bond lengths. The dopants' and vacancies' sites aren't searched again in the reversed state, so it can differ in energy. Uniform reversal is a climbing elastic band on which the rows of anions along c are held in step, as is the ions' net shift along a and b. The atoms are otherwise free. A barrier is its top over the starting state. That top wasn't tested for a second unstable direction, so a lower way may lie beside it. The polarisation is half the charge that a reversal moves along c, by Berry phases. Those phases, and the images' and the reversed state's energies, are at (¼, ¼, ¼). The steepest slope is the field along c at which the band's own path would run downhill throughout. Nothing is relaxed in a field, so it only estimates the intrinsic coercive field. Real films switch by nuclei and moving walls, at lower fields. The free path holds no atoms, and its barrier depends on the cell's size. It was searched with PET-MAD, on which its way between the saddles rests. The other methods have only the saddle that is highest in the main one.", "known_errors": ["The checks against measurements give mean differences, for r²SCAN+rVV10 unless another method is named. Our marks were set beforehand. A value's is in brackets, and changes between compositions or stresses have to be within 50% of their size, with 80% going the right way.", "The polarisation by the tetragonal route, against spontaneous ones inferred from Y-doped HfO2 films: 12% off on 3 values (mark 20%). This met our marks.", "That polarisation, against √3 times the remanent one of (111) HfO2 films with Ce, Y or Zr: 2.1 times as large on 5 values (mark 20%); the changes are 46% off; 2 of 2 go the right way. This missed our marks. A remanent value counts only the part of a film that is polar and switches.", "The steepest slope of a uniform reversal's energy against its polarisation, on the route where it's least, against the coercive fields along c of (111) HfO2 films with Ce, Y or Zr: 7.7 times as large on 5 values (mark 50%). This missed our marks. Films switch by nuclei and moving walls.", "Barriers have no measured values. Other dopants weren't checked, nor the effects of vacancies or strain.", "VASP's r²SCAN+rVV10 differs by 4% on 22 barriers (of 74 meV per formula unit on average).", "In undoped crystals, on 24 barriers (of 106 meV per formula unit on average), the differences from the RPA are 5% for r²SCAN+rVV10, 7% for r²SCAN, 5% for PBEsol, 9% for LDA and 12% for HSE06.", "The free path is searched twice, the second time harder, and the lower sound one is kept. ", "Our DFT code warns that the Berry phases' mesh is coarse, but 2×2×4 k-points changed 15 polarisations by 0.3% at most.", "Another quasi-random arrangement of the dopants changed 48 uniform barriers by 11% on average, and 37 meV per formula unit at most."], "starting_state": {"r²SCAN+rVV10": {"a_b_c_A": [5.29, 5.092, 5.11], "angles_deg": [90.6, 90.7, 90.6], "volume_per_cation_site_A3": 34.41, "by_element": {"Ce": {"coordination": 6.7, "bond_A": 2.269, "bader_charge_e": 2.41}, "Hf": {"coordination": 6.7, "bond_A": 2.142, "bader_charge_e": 2.73}, "Zr": {"coordination": 6.7, "bond_A": 2.153, "bader_charge_e": 2.69}, "O": {"coordination": 3.4, "bond_A": 2.152, "bader_charge_e": -1.35}}, "mean_anion_shifts_from_fluorite_A": {"tetragonal_along_a": 0.354, "polar_along_c": 0.271, "antipolar_along_c": 0.271}, "mean_stress_in_the_plane_GPa": 3.8}, "gap_eV": {"r²SCAN+rVV10": 2.33, "HSE06": 3.94}}, "uniform_reversal": {"by the tetragonal structure": {"motion": "The threefold oxygens go back through their fluorite sites, and the same layers end polar.", "barrier_meV_per_formula_unit": {"r²SCAN+rVV10": 46.2, "r²SCAN": 46.2, "PBEsol": 42.8, "LDA": 39.6, "HSE06": 45.3}, "polarisation_uC_per_cm2": {"r²SCAN+rVV10": 48.9, "r²SCAN": 46.8, "PBEsol": 49.4, "LDA": 51.5}, "steepest_slope_as_a_field_there_and_back_MV_per_cm": {"r²SCAN+rVV10": [11.6, 11.3], "r²SCAN": [11.6, 11.3], "PBEsol": [11.0, 10.6], "LDA": [11.0, 10.6]}, "reversed_state's_energy_meV_per_formula_unit": {"r²SCAN+rVV10": -0.4, "r²SCAN": -0.5, "PBEsol": -0.5, "LDA": -0.7}, "r²SCAN+rVV10": {"tetragonal_minimum": "yes", "polarisation_normal_to_the_film_uC_per_cm2": 28.2, "anions'_mean_travel_against_the_cations_A": 0.54, "effective_charge_of_an_anion_over_that_travel_e": -1.95, "images": {"charge_switched_uC_per_cm2": [0.0, 6.7, 13.3, 20.7, 30.4, 38.4, 49.8, 60.1, 67.5, 77.4, 84.8, 91.3, 97.9], "energy_meV_per_formula_unit": [0.0, 6.6, 22.0, 38.2, 46.2, 43.3, 39.5, 42.3, 44.3, 36.8, 21.1, 6.2, -0.4], "largest_force_left_eV_per_A": 0.03}}, "top": {"r²SCAN+rVV10": {"a_b_c_A": [5.25, 5.109, 5.11], "angles_deg": [90.5, 91.2, 90.9], "volume_per_cation_site_A3": 34.25, "by_element": {"Ce": {"coordination": 7.3, "bond_A": 2.292, "bader_charge_e": 2.42}, "Hf": {"coordination": 6.3, "bond_A": 2.128, "bader_charge_e": 2.73}, "Zr": {"coordination": 6.3, "bond_A": 2.143, "bader_charge_e": 2.69}, "O": {"coordination": 3.2, "bond_A": 2.144, "bader_charge_e": -1.35}}, "mean_anion_shifts_from_fluorite_A": {"tetragonal_along_a": 0.296, "polar_along_c": 0.096, "antipolar_along_c": 0.073}, "mean_stress_in_the_plane_GPa": 2.2}, "gap_eV": {"r²SCAN+rVV10": 2.59, "HSE06": 4.12}}}, "with the layers changing roles": {"motion": "The spacer layers turn polar as the polar ones turn into spacers. Halfway is the Pbcn structure, or the tetragonal one where the antipolar shift vanishes.", "barrier_meV_per_formula_unit": {"r²SCAN+rVV10": 78.4, "r²SCAN": 54.8, "PBEsol": 76.3, "HSE06": 50.1}, "HSE06_along_the_band": {"about": "The r²SCAN+rVV10 top is image 6, where the start is 0. HSE06 was run on each inner image whose r²SCAN+rVV10 energy over the start is positive and exceeds 80% of HSE06's at that top, and its highest counts as its top. Its own path wasn't relaxed.", "energy_by_image_meV_per_formula_unit": {"3": 36.7, "4": 42.8, "5": 44.3, "6": 50.1, "7": 44.6, "8": 43.5, "9": 37.5}}, "another_way": "In r²SCAN+rVV10 this band keeps an antipolar shift halfway, as the Pbcn structure does. A second band to the same state, begun by the tetragonal structure, has a barrier of 46.9 meV per formula unit. So this route's other values aren't for the lowest way to that state.", "polarisation_uC_per_cm2": {"r²SCAN+rVV10": 49.2, "r²SCAN": 47.0, "PBEsol": 49.5, "LDA": 51.6}, "steepest_slope_as_a_field_there_and_back_MV_per_cm": {"r²SCAN+rVV10": [13.7, 13.6], "r²SCAN": [11.4, 11.3], "PBEsol": [12.9, 12.7]}, "reversed_state's_energy_meV_per_formula_unit": {"r²SCAN+rVV10": 0.0, "r²SCAN": 0.0, "PBEsol": 0.0, "LDA": 0.1}, "no_field": "In LDA the band takes another way, or is too irregular for one.", "antipolar_shift_near_halfway_A": {"r²SCAN+rVV10": 0.23, "r²SCAN": 0.3, "PBEsol": 0.23, "LDA": 0.02}, "r²SCAN+rVV10": {"polarisation_normal_to_the_film_uC_per_cm2": 28.3, "anions'_mean_travel_against_the_cations_A": 0.542, "effective_charge_of_an_anion_over_that_travel_e": -1.95, "images": {"charge_switched_uC_per_cm2": [0.0, 8.3, 17.1, 25.8, 33.9, 41.3, 49.0, 56.4, 63.8, 71.9, 80.8, 89.9, 98.4], "energy_meV_per_formula_unit": [0.0, 11.0, 36.0, 57.9, 71.1, 77.3, 78.6, 77.5, 71.7, 58.7, 36.3, 10.9, 0.0], "largest_force_left_eV_per_A": 0.07}}, "top": {"r²SCAN+rVV10": {"a_b_c_A": [5.446, 5.065, 5.178], "angles_deg": [90.2, 88.3, 89.2], "volume_per_cation_site_A3": 35.69, "by_element": {"Ce": {"coordination": 6.4, "bond_A": 2.267, "bader_charge_e": 2.43}, "Hf": {"coordination": 5.8, "bond_A": 2.098, "bader_charge_e": 2.73}, "Zr": {"coordination": 5.8, "bond_A": 2.111, "bader_charge_e": 2.69}, "O": {"coordination": 2.9, "bond_A": 2.113, "bader_charge_e": -1.35}}, "mean_anion_shifts_from_fluorite_A": {"tetragonal_along_a": 0.414, "polar_along_c": 0.001, "antipolar_along_c": 0.233}, "mean_stress_in_the_plane_GPa": 2.6}, "gap_eV": {"r²SCAN+rVV10": 2.47, "HSE06": 4.09}}}, "across the cation planes": {"motion": "The threefold oxygens go on through a plane of cations, by the Pbcm structure. That moves charge the opposite way to the other two routes.", "barrier_meV_per_formula_unit": {"r²SCAN+rVV10": 155.0, "r²SCAN": 166.5, "PBEsol": 157.3, "LDA": 157.4, "HSE06": 185.1}, "polarisation_uC_per_cm2": {"r²SCAN+rVV10": 70.1, "r²SCAN": 71.6, "PBEsol": 70.0, "LDA": 69.8}, "steepest_slope_as_a_field_there_and_back_MV_per_cm": {"r²SCAN+rVV10": [15.4, 15.8], "r²SCAN": [16.1, 16.4], "PBEsol": [16.0, 16.4], "LDA": [16.9, 17.3]}, "reversed_state's_energy_meV_per_formula_unit": {"r²SCAN+rVV10": -3.1, "r²SCAN": -3.1, "PBEsol": -3.0, "LDA": -3.3}, "r²SCAN+rVV10": {"polarisation_normal_to_the_film_uC_per_cm2": 40.4, "anions'_mean_travel_against_the_cations_A": 0.737, "effective_charge_of_an_anion_over_that_travel_e": -2.04, "images": {"charge_switched_uC_per_cm2": [0.0, 8.1, 19.5, 34.4, 51.3, 69.7, 88.3, 105.5, 120.3, 131.9, 140.1], "energy_meV_per_formula_unit": [0.0, 9.3, 40.0, 88.8, 135.5, 154.5, 135.4, 89.0, 38.9, 6.4, -3.1], "largest_force_left_eV_per_A": 0.04}}, "top": {"r²SCAN+rVV10": {"a_b_c_A": [5.331, 5.03, 5.043], "angles_deg": [92.1, 91.0, 90.9], "volume_per_cation_site_A3": 33.77, "by_element": {"Ce": {"coordination": 6.4, "bond_A": 2.274, "bader_charge_e": 2.4}, "Hf": {"coordination": 6.1, "bond_A": 2.121, "bader_charge_e": 2.72}, "Zr": {"coordination": 6.0, "bond_A": 2.134, "bader_charge_e": 2.67}, "O": {"coordination": 3.0, "bond_A": 2.121, "bader_charge_e": -1.34}}, "mean_anion_shifts_from_fluorite_A": {"tetragonal_along_a": 0.365, "polar_along_c": 0.63, "antipolar_along_c": 0.629}, "mean_stress_in_the_plane_GPa": 4.8}, "gap_eV": {"r²SCAN+rVV10": 2.34, "HSE06": 3.89}}}}, "easiest_uniform_route": {"r²SCAN+rVV10": "by the tetragonal structure or with the layers changing roles (within 2 meV)", "note": "r²SCAN+rVV10 counts the second band with the layers changing roles. The other methods have only the first bands."}, "lowest_free_path_found": {"search": "PET-MAD relaxed 14 paths, towards 3 reversed states. The one that was kept, by its r²SCAN+rVV10 top, began as the route by the tetragonal structure, taken as a moving front. It has 2 high summits in PET-MAD, of which r²SCAN+rVV10 refined 1. No path began from the second, lower band with the layers changing roles, which might have led to a lower one.", "barrier_meV_per_formula_unit": {"r²SCAN+rVV10": 44.7, "r²SCAN": 44.2, "PBEsol": 41.1, "LDA": 37.4, "HSE06": 44.0}, "note": "Its rows of oxygen are in step at its top, as at a saddle of uniform reversal, though a single atom can lead the motion there.", "r²SCAN+rVV10": {"barrier_eV_per_cell": 1.43, "rows_of_oxygen_at_the_top": {"under a fifth of the way": 0, "on their way": 8, "over four fifths of the way": 0}}, "top": {"r²SCAN+rVV10": {"a_b_c_A": [5.247, 5.109, 5.107], "angles_deg": [90.5, 91.2, 91.0], "volume_per_cation_site_A3": 34.21, "by_element": {"Ce": {"coordination": 7.4, "bond_A": 2.294, "bader_charge_e": 2.42}, "Hf": {"coordination": 6.3, "bond_A": 2.129, "bader_charge_e": 2.73}, "Zr": {"coordination": 6.3, "bond_A": 2.144, "bader_charge_e": 2.69}, "O": {"coordination": 3.2, "bond_A": 2.145, "bader_charge_e": -1.35}}, "mean_anion_shifts_from_fluorite_A": {"tetragonal_along_a": 0.294, "polar_along_c": 0.09, "antipolar_along_c": 0.063}, "mean_stress_in_the_plane_GPa": 1.9}, "gap_eV": {"r²SCAN+rVV10": 2.55, "HSE06": 4.08}}}, "changes": {"from": "Hf0.5Zr0.5O2 with Ce on 6.25% of the cation sites, as a (111) film at 0% biaxial strain", "the barrier to uniform reversal by the tetragonal structure, in meV per formula unit": {"r²SCAN+rVV10": -5.9, "r²SCAN": -5.1, "PBEsol": -5.3, "LDA": -5.4, "HSE06": -4.5, "methods_agree_on_the_sign": "yes"}, "the barrier to uniform reversal with the layers changing roles, in meV per formula unit": "Not compared, as the two cases' bands pass by different structures halfway.", "the barrier to uniform reversal across the cation planes, in meV per formula unit": {"r²SCAN+rVV10": 5.6, "r²SCAN": 5.1, "PBEsol": 4.5, "LDA": 5.5, "HSE06": 5.5, "methods_agree_on_the_sign": "yes"}, "the barrier on the lowest free path found, in meV per formula unit": {"r²SCAN+rVV10": -3.4, "r²SCAN": -4.4, "PBEsol": -3.2, "LDA": -1.9, "HSE06": -3.1, "methods_agree_on_the_sign": "too close to tell", "note": "The two paths lead to different reversed states, by different routes, which the methods can rank differently. The two paths differ in kind, as only one has its rows in step at its top."}, "the polarisation that reverses by the tetragonal structure, in μC/cm²": {"r²SCAN+rVV10": -2.6, "r²SCAN": -2.6, "PBEsol": -2.4, "LDA": -2.2, "methods_agree_on_the_sign": "yes"}, "the polarisation that reverses across the cation planes, in μC/cm²": {"r²SCAN+rVV10": 1.6, "r²SCAN": 1.6, "PBEsol": 1.4, "LDA": 1.3, "methods_agree_on_the_sign": "yes"}}, "r²SCAN+rVV10_structure_at_the_top_by_the_tetragonal_structure": {"cell_A": [[10.5, -0.017, -0.065], [-0.146, 10.217, -0.065], [-0.146, -0.017, 10.219]], "fractional_positions": {"Ce": "0.0025 0.0010 0.0163; 0.2492 0.4989 0.2655", "Hf": "0.0056 0.0043 0.5105; 0.9898 0.2486 0.7613; 0.0048 0.5047 0.5143; 0.9939 0.7462 0.2632; 0.2552 0.2434 0.5107; 0.2539 0.7496 0.5141; 0.4957 0.2521 0.2627; 0.4937 0.2518 0.7630; 0.5059 0.5050 0.0110; 0.5082 0.5111 0.5112; 0.4977 0.7550 0.2633; 0.7424 0.9992 0.7578; 0.7541 0.2489 0.0081; 0.7526 0.2459 0.5075; 0.7550 0.7443 0.0064", "Zr": "0.9937 0.2530 0.2704; 0.0017 0.5024 0.0121; 0.9968 0.7480 0.7611; 0.2509 0.9978 0.2641; 0.2436 0.0023 0.7588; 0.2549 0.2449 0.0067; 0.2437 0.4985 0.7634; 0.2554 0.7452 0.0102; 0.5059 0.0057 0.0115; 0.5062 0.0076 0.5121; 0.4946 0.7517 0.7651; 0.7441 0.0033 0.2589; 0.7428 0.5016 0.2591; 0.7422 0.4993 0.7586; 0.7576 0.7472 0.5067", "O": "0.1554 0.1288 0.1377; 0.1018 0.1280 0.3846; 0.1487 0.1286 0.6313; 0.1078 0.1356 0.8777; 0.0880 0.3802 0.1529; 0.1467 0.3784 0.4144; 0.0818 0.3908 0.6620; 0.1601 0.3891 0.9106; 0.1425 0.6331 0.1332; 0.1027 0.6343 0.3920; 0.1513 0.6302 0.6365; 0.0997 0.6272 0.8848; 0.0994 0.8801 0.1651; 0.1632 0.8906 0.4133; 0.0884 0.8858 0.6528; 0.1578 0.8788 0.8975; 0.4037 0.1136 0.1445; 0.3552 0.1267 0.3898; 0.3989 0.1179 0.6405; 0.3543 0.1180 0.8899; 0.3496 0.3565 0.1475; 0.4050 0.3724 0.4018; 0.3327 0.3570 0.6567; 0.4085 0.3675 0.8993; 0.4040 0.6208 0.1397; 0.3630 0.6325 0.3986; 0.4012 0.6140 0.6453; 0.3526 0.6180 0.8933; 0.3440 0.8613 0.1522; 0.4083 0.8761 0.3957; 0.3409 0.8635 0.6532; 0.4074 0.8655 0.9026; 0.6492 0.1365 0.1388; 0.6036 0.1326 0.3880; 0.6501 0.1333 0.6385; 0.6012 0.1332 0.8879; 0.5899 0.3891 0.1531; 0.6546 0.3846 0.4023; 0.5835 0.3882 0.6526; 0.6563 0.3856 0.9023; 0.6501 0.6343 0.1371; 0.6056 0.6322 0.3853; 0.6504 0.6316 0.6352; 0.6023 0.6316 0.8886; 0.5925 0.8895 0.1547; 0.6590 0.8854 0.4024; 0.5885 0.8891 0.6551; 0.6576 0.8856 0.9030; 0.8917 0.1292 0.1454; 0.8526 0.1182 0.3935; 0.8993 0.1169 0.6390; 0.8478 0.1208 0.8858; 0.8398 0.3735 0.1457; 0.9015 0.3679 0.4027; 0.8348 0.3618 0.6519; 0.9073 0.3607 0.9012; 0.8970 0.6235 0.1382; 0.8561 0.6188 0.3887; 0.8991 0.6175 0.6390; 0.8498 0.6121 0.8917; 0.8433 0.8686 0.1478; 0.9106 0.8651 0.3991; 0.8389 0.8668 0.6482; 0.8991 0.8562 0.8943"}}, "notes_on_the_results": {"doubts": ["In LDA the band with the layers changing roles settled on another way than in r²SCAN+rVV10, so its top (40.0 meV per formula unit) isn't counted as this route's barrier."]}, "run_times": ["tighter r²SCAN+rVV10 relaxations of the phases in our DFT code, 6 runs (96 atoms): 79 to 156 s each on 8 vCPUs (AMD EPYC, Intel Xeon).", "one route's r²SCAN+rVV10 relaxations and elastic bands in our DFT code, with starts and steps from PET-MAD, 4 runs (96 atoms): 1,058 to 1,735 s each on 8 vCPUs (Intel Xeon).", "a search for paths with PET-MAD, and its r²SCAN+rVV10 saddles in our DFT code, 2 runs (96 atoms): 1,325 to 1,406 s each on 16 vCPUs (Intel Xeon).", "r²SCAN+rVV10 single points in our DFT code, with a search for lower electronic states and Bader charges (96 atoms): 3,722 s on 8 vCPUs (Intel Xeon).", "the phases, bands and saddle relaxed again in r²SCAN, in our DFT code, with steps from PET-MAD (96 atoms): 2,346 s on 8 vCPUs (Intel Xeon).", "tighter r²SCAN relaxations of the phases in our DFT code (96 atoms): 652 s on 8 vCPUs (Intel Xeon).", "r²SCAN single points in our DFT code, with a search for lower electronic states (96 atoms): 878 s on 8 vCPUs (AMD EPYC).", "the phases, bands and saddle relaxed again in PBEsol, in our DFT code, with steps from PET-MAD (96 atoms): 1,359 s on 8 vCPUs (Intel Xeon).", "tighter PBEsol relaxations of the phases in our DFT code (96 atoms): 471 s on 8 vCPUs (Intel Xeon).", "PBEsol single points in our DFT code, with a search for lower electronic states (96 atoms): 1,339 s on 8 vCPUs (Intel Xeon).", "the phases, bands and saddle relaxed again in LDA, in our DFT code, with steps from PET-MAD (96 atoms): 5,604 s on 8 vCPUs (Intel Xeon).", "tighter LDA relaxations of the phases in our DFT code (96 atoms): 998 s on 8 vCPUs (Intel Xeon).", "LDA single points in our DFT code, with a search for lower electronic states (96 atoms): 825 s on 8 vCPUs (Intel Xeon).", "HSE06 single points in our DFT code, with a search for lower electronic states (96 atoms): 8,511 s on 16 vCPUs (Intel Xeon).", "r²SCAN+rVV10 single points in our DFT code, with a search for lower electronic states and Berry phases (96 atoms): 2,232 s on 8 vCPUs (AMD EPYC).", "r²SCAN single points in our DFT code, with a search for lower electronic states and Berry phases (96 atoms): 6,571 s on 8 vCPUs (Intel Xeon).", "PBEsol single points in our DFT code, with a search for lower electronic states and Berry phases (96 atoms): 4,496 s on 8 vCPUs (Intel Xeon).", "LDA single points in our DFT code, with a search for lower electronic states and Berry phases (96 atoms): 1,193 s on 8 vCPUs (AMD EPYC).", "r²SCAN+rVV10 single points in our DFT code, with a search for lower electronic states (96 atoms): 209 s on 8 vCPUs (AMD EPYC).", "HSE06 single points in our DFT code, with a search for lower electronic states (96 atoms): 90 s on one H100."]}